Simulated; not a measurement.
{"series": "Ions by the loss of SiH3 from MMe2(SiH3), in the gas", "what_changes": "the central atom, M", "about": "These values are gathered from the members' own records, and the series may have further members that aren't given here. A pair of members is compared in the methods that have both. The methods disagree on it if two put it in opposite orders, each by more than any stated margin, and it's otherwise too close to tell if one is within that margin. Signs are counted likewise. A percentage is null where the mean size is within the margin. Agreement between methods doesn't show that they're right.", "quantities": [{"quantity": "the threshold at 0 K of dissociative attachment, with the electron on what is lost, in eV", "methods_and_checks": ["A threshold is the least energy that an electron has to bring for the parts at rest, with no barrier or resonance calculated, and a negative one means that the step gives out energy. Single points in PySCF, in a triple-zeta basis with diffuse functions (quadruple zeta for CCSD(T)), on ωB97X-D3(BJ) structures, with a shared spin–orbit shift and, unless the value is vertical, zero-point energy. A member may never have been made. Each ion has the lowest form that any start reached. Other isomers weren't searched for, and may lie lower. Thresholds of attachment aren't checked against measurements."], "members": [{"member": "e⁻ + AlMe2(SiH3) → AlMe2 + SiH3⁻", "ωB97M-V": 1.63, "PBE0-D3(BJ)": 1.6, "r²SCAN-D4": 1.53, "B2GP-PLYP-D3(BJ)": 1.72, "CCSD(T)": 1.67}, {"member": "e⁻ + GaMe2(SiH3) → GaMe2 + SiH3⁻", "ωB97M-V": 1.52, "PBE0-D3(BJ)": 1.57, "r²SCAN-D4": 1.51, "B2GP-PLYP-D3(BJ)": 1.7, "CCSD(T)": 1.6}, {"member": "e⁻ + InMe2(SiH3) → InMe2 + SiH3⁻", "ωB97M-V": 1.26, "PBE0-D3(BJ)": 1.28, "r²SCAN-D4": 1.19, "B2GP-PLYP-D3(BJ)": 1.41, "CCSD(T)": 1.29}, {"member": "e⁻ + SiMe2(SiH3) → SiMe2 + SiH3⁻", "ωB97M-V": 0.71, "PBE0-D3(BJ)": 1.14, "r²SCAN-D4": 1.19, "B2GP-PLYP-D3(BJ)": 1.07, "CCSD(T)": 0.86}, {"member": "e⁻ + GeMe2(SiH3) → GeMe2 + SiH3⁻", "note": "GeMe2 keeps 1 imaginary mode, of up to 65i cm⁻¹, which pushing the atoms that way didn't remove.", "ωB97M-V": 0.42, "PBE0-D3(BJ)": 0.69, "r²SCAN-D4": 0.72, "B2GP-PLYP-D3(BJ)": 0.71, "CCSD(T)": 0.54}, {"member": "e⁻ + SnMe2(SiH3) → SnMe2 + SiH3⁻", "ωB97M-V": 0.2, "PBE0-D3(BJ)": 0.38, "r²SCAN-D4": 0.38, "B2GP-PLYP-D3(BJ)": 0.38, "CCSD(T)": 0.23}], "agreement": {"margin": 0.05, "all methods": {"on_each_member's_sign": {"agree": 6, "disagree": 0}, "on_each_pair's_order": {"agree": 13, "disagree": 0, "too_close_to_tell": 2}}, "PBE0-D3(BJ) against ωB97M-V": {"on_each_member's_sign": {"agree": 6, "disagree": 0}, "on_each_pair's_order": {"agree": 14, "disagree": 0, "too_close_to_tell": 1}, "mean_difference": 0.153, "mean_absolute_difference_as_percent_of_the_mean_size": 17.1, "mean_absolute_difference_in_changes_between_members_as_percent_of_their_mean_size": 28.9}, "r²SCAN-D4 against ωB97M-V": {"on_each_member's_sign": {"agree": 6, "disagree": 0}, "on_each_pair's_order": {"agree": 13, "disagree": 0, "too_close_to_tell": 2}, "mean_difference": 0.13, "mean_absolute_difference_as_percent_of_the_mean_size": 19.9, "mean_absolute_difference_in_changes_between_members_as_percent_of_their_mean_size": 38.2}, "B2GP-PLYP-D3(BJ) against ωB97M-V": {"on_each_member's_sign": {"agree": 6, "disagree": 0}, "on_each_pair's_order": {"agree": 14, "disagree": 0, "too_close_to_tell": 1}, "mean_difference": 0.208, "mean_absolute_difference_as_percent_of_the_mean_size": 21.8, "mean_absolute_difference_in_changes_between_members_as_percent_of_their_mean_size": 16.1}, "CCSD(T) against ωB97M-V": {"on_each_member's_sign": {"agree": 6, "disagree": 0}, "on_each_pair's_order": {"agree": 15, "disagree": 0}, "mean_difference": 0.075, "mean_absolute_difference_as_percent_of_the_mean_size": 7.8, "mean_absolute_difference_in_changes_between_members_as_percent_of_their_mean_size": 8.3}}}, {"quantity": "the threshold at 0 K of dissociative ionisation, in eV", "methods_and_checks": ["A threshold is the least energy that an electron has to bring for the parts at rest, with no barrier or resonance calculated, and a negative one means that the step gives out energy. Single points in PySCF, in a triple-zeta basis with diffuse functions (quadruple zeta for CCSD(T)), on ωB97X-D3(BJ) structures, with a shared spin–orbit shift and, unless the value is vertical, zero-point energy. A member may never have been made. Each ion has the lowest form that any start reached. Other isomers weren't searched for, and may lie lower. The check that follows covers only the members that are marked as within it. On 16 measured thresholds of dissociative ionisation (of halomethanes, three hydrides and three carbonyls), ωB97M-V is off by a mean of 0.25 eV (2.1%), which passes the limit of 3% that was set beforehand, as do its trends."], "members": [{"member": "e⁻ + AlMe2(SiH3) → AlMe2⁺ + SiH3 + 2 e⁻", "ωB97M-V": 9.08, "PBE0-D3(BJ)": 9.11, "r²SCAN-D4": 9.06, "B2GP-PLYP-D3(BJ)": 9.07, "CCSD(T)": 9.21}, {"member": "e⁻ + GaMe2(SiH3) → GaMe2⁺ + SiH3 + 2 e⁻", "ωB97M-V": 8.85, "PBE0-D3(BJ)": 8.79, "r²SCAN-D4": 8.78, "B2GP-PLYP-D3(BJ)": 8.81, "CCSD(T)": 8.93}, {"member": "e⁻ + InMe2(SiH3) → InMe2⁺ + SiH3 + 2 e⁻", "ωB97M-V": 8.53, "PBE0-D3(BJ)": 8.41, "r²SCAN-D4": 8.36, "B2GP-PLYP-D3(BJ)": 8.44, "CCSD(T)": 8.52}, {"member": "e⁻ + SiMe2(SiH3) → SiMe2⁺ + SiH3 + 2 e⁻", "ωB97M-V": 9.9, "PBE0-D3(BJ)": 10.02, "r²SCAN-D4": 9.94, "B2GP-PLYP-D3(BJ)": 9.95, "CCSD(T)": 10.08}, {"member": "e⁻ + GeMe2(SiH3) → GeMe2⁺ + SiH3 + 2 e⁻", "ωB97M-V": 9.71, "PBE0-D3(BJ)": 9.74, "r²SCAN-D4": 9.72, "B2GP-PLYP-D3(BJ)": 9.76, "CCSD(T)": 9.87}, {"member": "e⁻ + SnMe2(SiH3) → SnMe2⁺ + SiH3 + 2 e⁻", "ωB97M-V": 9.31, "PBE0-D3(BJ)": 9.26, "r²SCAN-D4": 9.21, "B2GP-PLYP-D3(BJ)": 9.28, "CCSD(T)": 9.37}], "agreement": {"margin": 0.05, "all methods": {"on_each_member's_sign": {"agree": 6, "disagree": 0}, "on_each_pair's_order": {"agree": 15, "disagree": 0}}, "PBE0-D3(BJ) against ωB97M-V": {"on_each_member's_sign": {"agree": 6, "disagree": 0}, "on_each_pair's_order": {"agree": 15, "disagree": 0}, "mean_difference": -0.00833, "mean_absolute_difference_as_percent_of_the_mean_size": 0.7, "mean_absolute_difference_in_changes_between_members_as_percent_of_their_mean_size": 16.0}, "r²SCAN-D4 against ωB97M-V": {"on_each_member's_sign": {"agree": 6, "disagree": 0}, "on_each_pair's_order": {"agree": 15, "disagree": 0}, "mean_difference": -0.0517, "mean_absolute_difference_as_percent_of_the_mean_size": 0.7, "mean_absolute_difference_in_changes_between_members_as_percent_of_their_mean_size": 14.8}, "B2GP-PLYP-D3(BJ) against ωB97M-V": {"on_each_member's_sign": {"agree": 6, "disagree": 0}, "on_each_pair's_order": {"agree": 15, "disagree": 0}, "mean_difference": -0.0117, "mean_absolute_difference_as_percent_of_the_mean_size": 0.5, "mean_absolute_difference_in_changes_between_members_as_percent_of_their_mean_size": 10.2}, "CCSD(T) against ωB97M-V": {"on_each_member's_sign": {"agree": 6, "disagree": 0}, "on_each_pair's_order": {"agree": 15, "disagree": 0}, "mean_difference": 0.1, "mean_absolute_difference_as_percent_of_the_mean_size": 1.1, "mean_absolute_difference_in_changes_between_members_as_percent_of_their_mean_size": 13.5}}}, {"quantity": "the threshold at 0 K of dissociative attachment, with the electron on what remains, in eV", "methods_and_checks": ["A threshold is the least energy that an electron has to bring for the parts at rest, with no barrier or resonance calculated, and a negative one means that the step gives out energy. Single points in PySCF, in a triple-zeta basis with diffuse functions (quadruple zeta for CCSD(T)), on ωB97X-D3(BJ) structures, with a shared spin–orbit shift and, unless the value is vertical, zero-point energy. A member may never have been made. Each ion has the lowest form that any start reached. Other isomers weren't searched for, and may lie lower. Thresholds of attachment aren't checked against measurements."], "members": [{"member": "e⁻ + AlMe2(SiH3) → AlMe2⁻ + SiH3", "ωB97M-V": 2.16, "PBE0-D3(BJ)": 2.14, "r²SCAN-D4": 2.08, "B2GP-PLYP-D3(BJ)": 2.16, "CCSD(T)": 2.06}, {"member": "e⁻ + GaMe2(SiH3) → GaMe2⁻ + SiH3", "ωB97M-V": 1.99, "PBE0-D3(BJ)": 2.0, "r²SCAN-D4": 1.89, "B2GP-PLYP-D3(BJ)": 2.01, "CCSD(T)": 1.93}, {"member": "e⁻ + InMe2(SiH3) → InMe2⁻ + SiH3", "ωB97M-V": 1.48, "PBE0-D3(BJ)": 1.44, "r²SCAN-D4": 1.29, "B2GP-PLYP-D3(BJ)": 1.42, "CCSD(T)": 1.34}, {"member": "e⁻ + SiMe2(SiH3) → SiMe2⁻ + SiH3", "ωB97M-V": 1.83, "PBE0-D3(BJ)": 1.91, "r²SCAN-D4": 1.8, "B2GP-PLYP-D3(BJ)": 1.9, "CCSD(T)": 1.79}, {"member": "e⁻ + GeMe2(SiH3) → GeMe2⁻ + SiH3", "ωB97M-V": 1.41, "PBE0-D3(BJ)": 1.43, "r²SCAN-D4": 1.3, "B2GP-PLYP-D3(BJ)": 1.46, "CCSD(T)": 1.37}, {"member": "e⁻ + SnMe2(SiH3) → SnMe2⁻ + SiH3", "ωB97M-V": 0.94, "PBE0-D3(BJ)": 0.92, "r²SCAN-D4": 0.77, "B2GP-PLYP-D3(BJ)": 0.91, "CCSD(T)": 0.84}], "agreement": {"margin": 0.05, "all methods": {"on_each_member's_sign": {"agree": 6, "disagree": 0}, "on_each_pair's_order": {"agree": 14, "disagree": 0, "too_close_to_tell": 1}}, "PBE0-D3(BJ) against ωB97M-V": {"on_each_member's_sign": {"agree": 6, "disagree": 0}, "on_each_pair's_order": {"agree": 14, "disagree": 0, "too_close_to_tell": 1}, "mean_difference": 0.005, "mean_absolute_difference_as_percent_of_the_mean_size": 1.9, "mean_absolute_difference_in_changes_between_members_as_percent_of_their_mean_size": 9.2}, "r²SCAN-D4 against ωB97M-V": {"on_each_member's_sign": {"agree": 6, "disagree": 0}, "on_each_pair's_order": {"agree": 14, "disagree": 0, "too_close_to_tell": 1}, "mean_difference": -0.113, "mean_absolute_difference_as_percent_of_the_mean_size": 6.9, "mean_absolute_difference_in_changes_between_members_as_percent_of_their_mean_size": 13.2}, "B2GP-PLYP-D3(BJ) against ωB97M-V": {"on_each_member's_sign": {"agree": 6, "disagree": 0}, "on_each_pair's_order": {"agree": 14, "disagree": 0, "too_close_to_tell": 1}, "mean_difference": 0.00833, "mean_absolute_difference_as_percent_of_the_mean_size": 2.3, "mean_absolute_difference_in_changes_between_members_as_percent_of_their_mean_size": 11.1}, "CCSD(T) against ωB97M-V": {"on_each_member's_sign": {"agree": 6, "disagree": 0}, "on_each_pair's_order": {"agree": 14, "disagree": 0, "too_close_to_tell": 1}, "mean_difference": -0.08, "mean_absolute_difference_as_percent_of_the_mean_size": 4.9, "mean_absolute_difference_in_changes_between_members_as_percent_of_their_mean_size": 8.8}}}]}